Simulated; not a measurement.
{"material": "Pd7Ga3", "space_group": "C2/m (12)", "method": "Plane-wave PAW DFT in our DFT code, on a perfect, fully ordered crystal, which may really be disordered, or stable only at another pressure or temperature. The main method, r²SCAN, relaxed it at 0 K within its space group, and searched its primitive cell for a lower electronic or magnetic state. Its Fermi surface is in r²SCAN, PBEsol, LAK (the meta-GGA of Lebeda, Aschebrock and Kümmel), HSE06 and r²SCAN with spin–orbit coupling, all from that structure and any moments, with no further search. Spin–orbit coupling is left out unless it's named. The interpolated bands were cut into sheets at a row of energies, for a thermal mean at 295 K, and Chambers's formula was summed over the electrons' semiclassical orbits on them, without magnetic breakdown. Except in any section on phonons, the scattering isn't calculated. Every state is assumed to have either the same mean free path λ or the same relaxation time, whose size then cancels from the weak-field Hall coefficient. In r²SCAN with spin–orbit coupling the sheets are the program's coarser ones, since the run with the usual ones failed. The Hall tensors for assumed scattering in r²SCAN with spin–orbit coupling, at 295 K, and any bands' parts of them, come instead from further runs, in which our own code summed the weak-field limit of Chambers's formula over the sheets' triangles, with no orbits. Those sheets were cut at the usual accuracy, though in r²SCAN with spin–orbit coupling without the program's optional refinement.", "definitions": "The Hall tensor R is that of E = (R B) × J, and is negative for electrons. Its mean is a third of its trace. The Hall density is 1/|eR|, from that mean, and counts the carriers only for a single round pocket. ρλ is the resistivity times an equal path, and its mean is that of the mean conductivity. The Hall mobility is the size of the mean R over the mean resistivity, so in an anisotropic metal it mixes directions. It's left out where the anisotropy is extreme, or puts it above the mobility for every choice of axes. The ballistic conductance is per area of the named plane. x lies along a, y in the plane of a and b, and z at right angles to both.", "tests": "Our tests, as shares of a Hall tensor's largest component (or of 0.5e-10 m³/C, if that is more), for assumed scattering: in the main method, finer meshes and sheets moved about 4,000 metals' tensors at 0 K by a median 0.3%, about one in 100 by over 10%, and the worst by 56%. Our own sum over the triangles stands in for the orbits where the usual sheets failed, where ρλ differs over tenfold between directions, or where the tensors at 0 and 295 K lie very far apart. In PBEsol, VASP with BoltzTraP2 repeated 131 cells of up to 8 atoms within a median 2.5% for equal paths and 5% for equal times, though a tenth were over about 20% off, and the worst 73%. The finer settings moved the mean transverse magnetoresistance at 100 T nm by a median 0.3% of itself and up to 20%, where it's over 0.001%. HSE06's k-mesh is twice as coarse as the others', and neither it nor the phonons' meshes were tested.", "lab_check": "Our Hall coefficients missed their lab check, which was fixed beforehand for equal paths. In 15 nonmagnetic compounds at room temperature, two of them silicides and none an aluminide, the main method's differed from the measured ones by a median 59%, with one sign wrong, and 5 of 14 elements' signs were wrong too. For equal times the compounds' differed by 57%, with no sign wrong. With the phonons' own scattering they differed by 39%, with no sign wrong, in the 14 that gave a value. Most of the measurements are of films or were read off figures, and three doubtful ones were left out. Other studies of three of our worst misses, which we looked for only afterwards, differ from those used by up to tenfold and lie nearer to ours, so these figures may overstate our errors up to twofold.", "series": ["The Ga–Pd system: Hall coefficients"], "doubts": ["Some of these results are doubtful; see the notes after them."], "with_the_phonons'_scattering": "Its phonons weren't calculated, so its stability is unchecked too.", "Hall_coefficient_at_295_K_for_assumed_scattering_1e-10_m3_C": {"r²SCAN": {"equal_mean_free_paths": {"xx": 3.15, "xz": 0.903, "yy": -2.4, "zx": 0.85, "zz": 0.69, "mean": 0.48}, "equal_relaxation_times": {"xx": 4.06, "xz": 0.249, "yy": -3.55, "zx": 0.383, "zz": 2.12, "mean": 0.878}}, "PBEsol": {"equal_mean_free_paths": {"xx": 2.98, "xz": 1.11, "yy": -1.82, "zx": 0.929, "zz": 0.718, "mean": 0.624}, "equal_relaxation_times": {"xx": 4.02, "xz": -0.235, "yy": -3.18, "zx": 0.165, "zz": 2.25, "mean": 1.03}}, "LAK": {"equal_mean_free_paths": {"xx": 3.35, "xz": 0.876, "yy": -2.95, "zx": 0.844, "zz": 0.82, "mean": 0.407}, "equal_relaxation_times": {"xx": 3.4, "xz": 0.93, "yy": -3.94, "zx": 0.647, "zz": 1.69, "mean": 0.384}}, "HSE06": {"equal_mean_free_paths": {"xx": 3.62, "xz": 0.292, "yy": -2.62, "zx": 0.684, "zz": 0.081, "mean": 0.359}, "equal_relaxation_times": {"xx": 4.49, "xz": -0.187, "yy": -3.69, "zx": 0.302, "zz": 1.71, "mean": 0.837}}, "r²SCAN with spin–orbit coupling": {"equal_mean_free_paths": {"xx": 2.94, "xz": 0.893, "yy": -2.77, "zx": 0.774, "zz": 0.891, "mean": 0.353}, "equal_relaxation_times": {"xx": 4.15, "xz": 0.223, "yy": -3.58, "zx": 0.364, "zz": 2.23, "mean": 0.935}}}, "its_mean_for_equal_paths": {"sign": "All 5 methods with a value have it positive, though they share that assumption.", "range_across_methods_1e-10_m3_C": 0.271, "as_percent_of_their_mean_size": 61.0}, "from_that_mean": {"r²SCAN": {"sign": "as of holes", "Hall_density_1e22_per_cm3": 13.0, "Hall_density_per_atom": 1.9, "Hall_mobility_for_each_nm_of_path_cm2_V_s": 0.251}, "PBEsol": {"sign": "as of holes", "Hall_density_1e22_per_cm3": 10.0, "Hall_density_per_atom": 1.47, "Hall_mobility_for_each_nm_of_path_cm2_V_s": 0.316}, "LAK": {"sign": "as of holes", "Hall_density_1e22_per_cm3": 15.3, "Hall_density_per_atom": 2.25, "Hall_mobility_for_each_nm_of_path_cm2_V_s": 0.221}, "r²SCAN with spin–orbit coupling": {"sign": "as of holes", "Hall_density_1e22_per_cm3": 17.7, "Hall_density_per_atom": 2.59, "Hall_mobility_for_each_nm_of_path_cm2_V_s": 0.183}}, "by_band_in_r²SCAN_for_equal_paths": {"about": "The bands near the Fermi level, upwards in energy, but for those with next to no part. Two that a screw axis sticks together on a face of the zone count as one.", "bands": [{"percent_of_the_conductivity": 13.0, "part_of_the_mean_Hall_coefficient_1e-10_m3_C": 3.16}, {"percent_of_the_conductivity": 69.3, "part_of_the_mean_Hall_coefficient_1e-10_m3_C": 0.76}, {"percent_of_the_conductivity": 17.7, "part_of_the_mean_Hall_coefficient_1e-10_m3_C": -3.44}]}, "magnetoresistance": {"about": "The rise of the resistivity in a field, in % and to no finer than 0.001, for equal paths. It depends only on the field times the path. A mean is over fields and currents along x, y and z. These values have no lab check.", "transverse_mean": {"r²SCAN": {"100 T nm": 2.4, "1000 T nm": 56.0}, "PBEsol": {"100 T nm": 2.5, "1000 T nm": 57.0}, "LAK": {"100 T nm": 2.3, "1000 T nm": 54.0}, "HSE06": {"100 T nm": 2.2, "1000 T nm": 52.0}, "r²SCAN with spin–orbit coupling": {"100 T nm": 2.2, "1000 T nm": 54.0}}, "longitudinal_mean": {"r²SCAN": {"100 T nm": 1.3, "1000 T nm": 29.0}, "PBEsol": {"100 T nm": 1.3, "1000 T nm": 29.0}, "LAK": {"100 T nm": 1.2, "1000 T nm": 28.0}, "HSE06": {"100 T nm": 1.2, "1000 T nm": 27.0}, "r²SCAN with spin–orbit coupling": {"100 T nm": 1.1, "1000 T nm": 28.0}}, "in_r²SCAN_at_100_T_nm": {"field along x": {"current along x": 0.93, "current along y": 2.5, "current along z": 3.4}, "field along y": {"current along x": 1.4, "current along y": 0.97, "current along z": 2.5}, "field along z": {"current along x": 2.0, "current along y": 2.6, "current along z": 1.9}}}, "Fermi_surface": {"r²SCAN": {"rho_lambda_1e-16_ohm_m2": {"xx": 16.5, "xz": -4.48, "yy": 16.7, "zx": -4.48, "zz": 30.5, "mean": 19.1}, "mean_speed_1e5_m_s": 5.84, "ballistic_conductance_1e15_S_m2": {"(001)": 0.296, "(100)": 0.438, "(010)": 0.401, "(110)": 0.422, "(101)": 0.346, "(011)": 0.371, "(111)": 0.395}}, "PBEsol": {"rho_lambda_1e-16_ohm_m2": {"xx": 16.7, "xz": -4.82, "yy": 17.8, "zx": -4.82, "zz": 31.7, "mean": 19.7}, "mean_speed_1e5_m_s": 5.3, "ballistic_conductance_1e15_S_m2": {"(001)": 0.286, "(100)": 0.431, "(010)": 0.38, "(110)": 0.402, "(101)": 0.338, "(011)": 0.353, "(111)": 0.379}}, "LAK": {"rho_lambda_1e-16_ohm_m2": {"xx": 16.2, "xz": -4.04, "yy": 15.7, "zx": -4.04, "zz": 29.0, "mean": 18.4}, "mean_speed_1e5_m_s": 6.14, "ballistic_conductance_1e15_S_m2": {"(001)": 0.31, "(100)": 0.448, "(010)": 0.425, "(110)": 0.445, "(101)": 0.359, "(011)": 0.391, "(111)": 0.413}}, "HSE06": {"rho_lambda_1e-16_ohm_m2": {"xx": 16.6, "xz": -4.43, "yy": 16.2, "zx": -4.43, "zz": 30.0, "mean": 18.9}, "mean_speed_1e5_m_s": 7.1, "ballistic_conductance_1e15_S_m2": {"(001)": 0.3, "(100)": 0.438, "(010)": 0.411, "(110)": 0.431, "(101)": 0.348, "(011)": 0.379, "(111)": 0.402}}, "r²SCAN with spin–orbit coupling": {"rho_lambda_1e-16_ohm_m2": {"xx": 16.6, "xz": -4.57, "yy": 16.9, "zx": -4.57, "zz": 31.0, "mean": 19.3}, "mean_speed_1e5_m_s": 5.71, "ballistic_conductance_1e15_S_m2": {"(001)": 0.293, "(100)": 0.436, "(010)": 0.397, "(110)": 0.419, "(101)": 0.343, "(011)": 0.367, "(111)": 0.391}}}, "at_0_K": {"Hall_coefficient_1e-10_m3_C": {"r²SCAN": {"equal_mean_free_paths": {"xx": 2.66, "xz": 0.281, "yy": -2.38, "zx": 0.42, "zz": 0.814, "mean": 0.366}, "equal_relaxation_times": {"xx": 4.21, "xz": 0.149, "yy": -3.64, "zx": 0.348, "zz": 2.22, "mean": 0.93}}}, "largest_change_of_a_component_with_finer_meshes_and_sheets_in_r²SCAN": {"equal_mean_free_paths": {"1e-10_m3_C": 0.004, "percent_of_the_largest_component": 0.2}, "equal_relaxation_times": {"1e-10_m3_C": 0.008, "percent_of_the_largest_component": 0.2}}}, "copper_calculated_likewise": {"Hall_coefficient_at_295_K_1e-10_m3_C": {"with_the_phonons'_scattering": {"r²SCAN": -0.399, "PBEsol": -0.389, "RPBE": -0.477}, "equal_mean_free_paths": {"r²SCAN": -0.357, "PBEsol": -0.358, "LAK": -0.35, "HSE06": -0.375}, "equal_relaxation_times": {"r²SCAN": -0.452, "PBEsol": -0.453, "LAK": -0.444, "HSE06": -0.472}}, "transverse_magnetoresistance_at_100_T_nm_percent": {"r²SCAN": 0.027, "PBEsol": 0.027, "LAK": 0.027, "HSE06": 0.028}}, "structure_in_r²SCAN": {"conventional_cell": {"lengths_A": [13.5984, 4.0728, 5.4778], "angles_deg": [90.0, 104.99, 90.0]}, "primitive_vectors_A": [[6.7992, -2.0364, 0.0], [6.7992, 2.0364, 0.0], [-1.4171, 0.0, 5.2913]], "fractional_sites": [["Pd", 0.0, 0.0, 0.0], ["Pd", 0.206, 0.206, 0.638], ["Pd", 0.794, 0.794, 0.362], ["Pd", 0.3733, 0.3733, 0.1121], ["Pd", 0.6267, 0.6267, 0.8879], ["Pd", 0.4186, 0.4186, 0.6431], ["Pd", 0.5814, 0.5814, 0.3569], ["Ga", 0.0, 0.0, 0.5], ["Ga", 0.191, 0.191, 0.1643], ["Ga", 0.809, 0.809, 0.8357]]}, "notes_on_the_results": {"doubts": ["In r²SCAN its bands' parts of the mean Hall coefficient for equal paths nearly cancel, so unequal scattering could change even its sign.", "In r²SCAN its ρλ differs 2.1-fold between directions, so a polycrystal's Hall coefficient can lie far from this mean."]}, "run_times": ["r²SCAN relaxation of the crystal, with a search for lower electronic states, in our DFT code (10 atoms): 863 s on 32 vCPUs (AMD EPYC 9755).", "r²SCAN Fermi sheets at 295 K, with their orbits in a magnetic field, in our DFT code (10 atoms): 353 s on 16 vCPUs (AMD EPYC).", "r²SCAN Fermi sheets at 0 K, with their orbits in a magnetic field, in our DFT code, 2 runs (10 atoms): 129 to 216 s each on 16 vCPUs (Intel Xeon).", "PBEsol Fermi sheets at 295 K, with their orbits in a magnetic field, in our DFT code (10 atoms): 218 s on 16 vCPUs (AMD EPYC).", "LAK Fermi sheets at 295 K, with their orbits in a magnetic field, in our DFT code (10 atoms): 257 s on 16 vCPUs (Intel Xeon).", "HSE06 Fermi sheets at 295 K, with their orbits in a magnetic field, in our DFT code (10 atoms): 431 s on 16 vCPUs (Intel Xeon).", "r²SCAN with spin–orbit coupling Fermi sheets at 295 K, with their orbits in a magnetic field, in our DFT code, in which at least one calculation stopped for want of memory: 1,555 s on 16 vCPUs (Intel Xeon).", "r²SCAN with spin–orbit coupling Fermi sheets at 295 K, with their orbits in a magnetic field, in our DFT code (10 atoms): 519 s on 16 vCPUs (Intel Xeon).", "r²SCAN with spin–orbit coupling Fermi sheets at 295 K, for the sum over their triangles, in our DFT code (10 atoms): 210 s on 16 vCPUs (AMD EPYC)."]}